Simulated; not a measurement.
{"material": "amorphous Zr₀.₉Hf₀.₁O₂ on monolayer MoTe₂", "family": "amorphous insulators on monolayer channels", "design": {"channel": "MoTe2", "host": "Zr", "guest": "Hf", "share": 0.1, "nitrogen": 0}, "what": "one periodic stack of amorphous Zr₀.₉Hf₀.₁O₂ and monolayer MoTe₂, with two interfaces", "formula": "Hf5Mo12Zr41H8O96Te24", "method": "A stack is periodic, with one perfect trigonal prismatic sheet of 12 formula units between the two faces of a film of the insulator. The film was melted and quenched alone by the learned potential PET-MAD, with every mass set to 25 u, and four hydrogens on each face, which extra anions balance (two H₂O in an oxide). Restraints kept it within 21 Å, the anions apart, and each hydrogen on an anion near its face. That potential, with D3's dispersion, laid the sheet on the film and set the stack's height. Then r²SCAN+rVV10 relaxed its atoms for up to about eight steps at Γ, and r²SCAN at one other k-point lined up the sheet and the film's middle by the potentials at their atoms. The insulator's edges are medians over 6 cells of the glass alone, which PET-MAD quenched and r²SCAN relaxed. They are from PBE0 with 1/ε∞ of exact exchange, in one snapshot of PET-MAD's zero-point and 300 K vibrations. The sheet is cut from the 2H crystal, as r²SCAN+rVV10 relaxes that. Its edges are the free sheet's in HSE06, each moved as spin–orbit coupling moves r²SCAN's. The code is our DFT code, but for the crystal, the spin–orbit shifts and the glass's ε∞, which are VASP's.", "check_against_measurements": {"summary": "This method failed its check, against 20 barriers for holes by photoemission on MoS₂ and WS₂ of one or more layers. A change of insulator was 1.31 eV off (root mean square), where 0.5 was allowed and predicting no change gives 1.28. The values were 1.0 eV off, and the worst, one each of TiO₂ and ZnO, 2.5 eV. Three changes of channel on silica were 0.95 eV off, against 0.57. Six conduction edges by internal photoemission were from 0.4 eV too low to 1.4 eV too high. These figures are from before hydrogen was tethered to the anions in the melt. The channel's gap, which the barrier for electrons subtracts, is unchecked, as are the density, the permittivity and the bonds.", "properties": {}}, "caveats": ["The barriers rest on the dipoles of the film's faces, which the potential and the assumed amount of hydrogen set, and the standard errors leave that out. The potential feels no long-range field, and nothing keeps a film unpolarised. So a stack's barriers are for the film's middle, between faces whose own can differ by 2 eV. An insulator that is grown on a sheet may meet it quite differently, and its screening of the sheet's gap isn't included.", "A stack has a gap if r²SCAN gives it over 0.3 eV at its one k-point. The others are averaged in, and the mean is unsound if they are the majority.", "By our own rule, a cell is partly crystallised if its cations' strongest Bragg peak is over half a perfect crystal's. Glassy ones have 0.15 to 0.4 of it, and some lie between.", "The hybrid's gaps of these glasses can miss those of real films by about 2 eV either way. Silica's is 9.9 eV against a measured 8.9 (Afanas'ev and Stesmans, 2000).", "The quick quench leaves defects in some films, such as molecules of water, or silicon with under four anions."], "this_stack": {"electron_barrier_ev": 1.486, "hole_barrier_ev": 2.718, "r2scan_gap_at_one_k_point_ev": 1.535}, "mean_of_all_stacks": {"electron_barrier_ev": 1.371, "hole_barrier_ev": 2.832, "percent_with_a_gap": 100.0}, "partly_crystallised": false, "strongest_bragg_peak_of_the_cations": 0.317, "closest_pair_across_without_hydrogen": {"atoms": "Te–O", "angstrom": 3.04}, "hydrogens_on_no_anion": 0, "oxygens_with_two_or_more_hydrogens": 0, "quench_ps": 13.8, "structure_from_learned_potential": {"lattice_angstrom": [[12.271, 0.0, 0.0], [-6.135, 10.627, 0.0], [0.0, 0.0, 25.676]], "sites_fractional": [["Mo", 0.1685, 0.67, 0.065], ["Te", 0.84, 0.3363, 0.9975], ["Te", 0.8354, 0.3387, 0.1348], ["Mo", 0.3354, 0.0031, 0.0658], ["Te", 0.002, 0.6702, 0.9944], ["Te", 0.999, 0.6686, 0.133], ["Mo", 0.1688, 0.1703, 0.0666], ["Te", 0.8359, 0.8389, 0.9938], ["Te", 0.8344, 0.8353, 0.1344], ["Mo", 0.336, 0.5039, 0.0658], ["Te", 0.003, 0.1713, 0.9968], ["Te", 0.0013, 0.1688, 0.1371], ["Mo", 0.5015, 0.8369, 0.0655], ["Te", 0.1684, 0.5022, 0.9958], ["Te", 0.171, 0.5063, 0.1363], ["Mo", 0.5018, 0.3368, 0.0651], ["Te", 0.1702, 0.0054, 0.9958], ["Te", 0.1672, 0.001, 0.1354], ["Mo", 0.6687, 0.6713, 0.0634], ["Te", 0.3344, 0.336, 0.9959], ["Te", 0.3367, 0.3377, 0.136], ["Mo", 0.8352, 0.0038, 0.0657], ["Te", 0.5002, 0.6699, 0.9948], ["Te", 0.5038, 0.6709, 0.135], ["Mo", 0.6684, 0.1698, 0.0658], ["Te", 0.3352, 0.837, 0.9953], ["Te", 0.3341, 0.8357, 0.1357], ["Mo", 0.8336, 0.5032, 0.0637], ["Te", 0.502, 0.1693, 0.9958], ["Te", 0.5013, 0.1703, 0.1354], ["Mo", 0.001, 0.837, 0.0642], ["Te", 0.6669, 0.5018, 0.9938], ["Te", 0.6684, 0.5065, 0.1334], ["Mo", 0.0049, 0.3376, 0.0674], ["Te", 0.6687, 0.0037, 0.9955], ["Te", 0.6678, 0.0032, 0.1357], ["Zr", 0.4426, 0.5107, 0.4646], ["O", 0.6142, 0.3984, 0.3383], ["Zr", 0.7486, 0.6016, 0.7729], ["O", 0.553, 0.018, 0.4336], ["O", 0.8303, 0.8676, 0.5512], ["Zr", 0.2785, 0.8985, 0.6809], ["O", 0.6569, 0.4867, 0.8309], ["O", 0.4188, 0.6112, 0.334], ["O", 0.6121, 0.4928, 0.7167], ["Zr", 0.1293, 0.4083, 0.6739], ["O", 0.2233, 0.3642, 0.6221], ["Zr", 0.7412, 0.1655, 0.4198], ["O", 0.3922, 0.2202, 0.4361], ["O", 0.9751, 0.8243, 0.3349], ["O", 0.8759, 0.4653, 0.6269], ["O", 0.8521, 0.9673, 0.7541], ["O", 0.4495, 0.085, 0.5474], ["Zr", 0.484, 0.8344, 0.4652], ["O", 0.1385, 0.7414, 0.3655], ["Zr", 0.2779, 0.5934, 0.3901], ["Zr", 0.174, 0.2745, 0.8004], ["O", 0.0584, 0.128, 0.5306], ["O", 0.778, 0.2723, 0.7757], ["O", 0.1209, 0.7452, 0.5267], ["Zr", 0.4456, 0.1967, 0.6036], ["O", 0.9703, 0.9149, 0.6623], ["O", 0.8407, 0.5484, 0.4121], ["O", 0.9237, 0.3127, 0.6787], ["O", 0.45, 0.735, 0.8065], ["O", 0.3776, 0.7938, 0.3947], ["Zr", 0.0189, 0.0086, 0.3443], ["O", 0.3925, 0.6426, 0.4593], ["O", 0.7522, 0.3089, 0.3708], ["Zr", 0.3401, 0.1327, 0.7761], ["Zr", 0.7796, 0.2655, 0.6235], ["Zr", 0.3323, 0.1502, 0.3598], ["Zr", 0.5334, 0.9046, 0.6624], ["Zr", 0.6661, 0.3976, 0.4119], ["O", 0.6834, 0.6458, 0.6384], ["Zr", 0.6962, 0.4779, 0.6464], ["O", 0.8569, 0.597, 0.7026], ["Zr", 0.7011, 0.3531, 0.8273], ["O", 0.9968, 0.1297, 0.6398], ["O", 0.0904, 0.5191, 0.7312], ["Zr", 0.5008, 0.4881, 0.3352], ["O", 0.1562, 0.1281, 0.4], ["Zr", 0.0093, 0.0751, 0.7096], ["Hf", 0.9765, 0.7576, 0.6633], ["O", 0.3105, 0.441, 0.4016], ["O", 0.705, 0.3358, 0.6951], ["O", 0.0713, 0.9118, 0.5634], ["O", 0.4931, 0.1349, 0.329], ["Zr", 0.5146, 0.5912, 0.698], ["O", 0.6074, 0.8179, 0.5133], ["O", 0.1323, 0.7718, 0.6286], ["O", 0.6248, 0.2455, 0.4568], ["O", 0.6429, 0.687, 0.766], ["O", 0.6963, 0.6903, 0.3523], ["Zr", 0.9682, 0.2559, 0.51], ["O", 0.0993, 0.2702, 0.4555], ["O", 0.3827, 0.8855, 0.6201], ["Zr", 0.1967, 0.8121, 0.4381], ["O", 0.3325, 0.2765, 0.8093], ["Hf", 0.9823, 0.0013, 0.5884], ["O", 0.2607, 0.9746, 0.8134], ["O", 0.0757, 0.7285, 0.2442], ["O", 0.1122, 0.8235, 0.7246], ["O", 0.3267, 0.9845, 0.4004], ["Zr", 0.858, 0.7254, 0.3952], ["Hf", 0.2529, 0.917, 0.5602], ["Zr", 0.9119, 0.9361, 0.8258], ["Zr", 0.6219, 0.7224, 0.5832], ["O", 0.6323, 0.1037, 0.6567], ["O", 0.6331, 0.8774, 0.6124], ["O", 0.457, 0.6002, 0.6225], ["O", 0.6913, 0.0608, 0.3489], ["O", 0.8457, 0.9744, 0.3029], ["Hf", 0.123, 0.2977, 0.3796], ["O", 0.8768, 0.9181, 0.4016], ["Zr", 0.3775, 0.4179, 0.5839], ["O", 0.8196, 0.0829, 0.4737], ["O", 0.665, 0.3727, 0.2391], ["Zr", 0.4708, 0.9475, 0.3448], ["O", 0.7393, 0.8812, 0.8448], ["Zr", 0.8946, 0.4374, 0.7258], ["O", 0.3223, 0.5253, 0.7199], ["O", 0.8973, 0.5625, 0.5139], ["Zr", 0.8651, 0.1515, 0.3085], ["Zr", 0.0321, 0.5808, 0.5819], ["Zr", 0.2654, 0.6398, 0.7643], ["O", 0.1334, 0.536, 0.6251], ["O", 0.1562, 0.6224, 0.4424], ["O", 0.342, 0.7941, 0.7178], ["O", 0.0396, 0.8896, 0.8679], ["O", 0.5644, 0.492, 0.4186], ["O", 0.3069, 0.3751, 0.5054], ["O", 0.5321, 0.5603, 0.5345], ["O", 0.3367, 0.8934, 0.294], ["O", 0.5382, 0.2146, 0.7932], ["O", 0.6053, 0.9863, 0.7446], ["O", 0.2444, 0.0198, 0.4944], ["O", 0.9113, 0.7779, 0.791], ["O", 0.0551, 0.1832, 0.3137], ["Zr", 0.9742, 0.5081, 0.4609], ["Zr", 0.1029, 0.8114, 0.804], ["O", 0.2831, 0.0315, 0.6252], ["O", 0.4155, 0.078, 0.7128], ["O", 0.71, 0.2876, 0.8963], ["O", 0.3422, 0.2337, 0.5563], ["O", 0.6373, 0.8547, 0.4182], ["Zr", 0.2181, 0.1834, 0.4847], ["Zr", 0.4409, 0.0913, 0.4681], ["O", 0.0362, 0.1239, 0.8343], ["O", 0.858, 0.5058, 0.7927], ["Hf", 0.7755, 0.8982, 0.4734], ["O", 0.7912, 0.2345, 0.2675], ["O", 0.5563, 0.7722, 0.7037], ["Zr", 0.6424, 0.8518, 0.7758], ["O", 0.8536, 0.2086, 0.5705], ["O", 0.919, 0.2133, 0.3795], ["O", 0.8809, 0.3199, 0.4594], ["O", 0.36, 0.3095, 0.3307], ["Zr", 0.6627, 0.2714, 0.3015], ["O", 0.5432, 0.8435, 0.3098], ["O", 0.6427, 0.313, 0.5979], ["O", 0.4887, 0.3812, 0.632], ["O", 0.3539, 0.8788, 0.4942], ["O", 0.1679, 0.0971, 0.7436], ["O", 0.0225, 0.794, 0.4452], ["Zr", 0.9401, 0.7508, 0.5215], ["O", 0.0914, 0.2653, 0.7328], ["O", 0.7965, 0.7363, 0.4701], ["O", 0.5478, 0.5207, 0.2619], ["O", 0.1679, 0.6964, 0.8118], ["O", 0.1861, 0.0241, 0.3136], ["O", 0.1218, 0.4539, 0.361], ["O", 0.8959, 0.6724, 0.5961], ["Zr", 0.69, 0.8508, 0.3443], ["O", 0.2081, 0.4573, 0.8221], ["Zr", 0.6163, 0.1569, 0.7342], ["Zr", 0.1554, 0.8389, 0.3049], ["O", 0.0368, 0.4532, 0.5267], ["H", 0.7172, 0.3709, 0.2114], ["H", 0.0117, 0.6415, 0.2444], ["H", 0.4569, 0.6923, 0.3144], ["H", 0.5943, 0.4826, 0.2475], ["H", 0.4508, 0.6899, 0.8371], ["H", 0.7275, 0.2202, 0.9012], ["H", 0.1059, 0.9532, 0.889], ["H", 0.1613, 0.4663, 0.8503]]}, "structure_after_r2scan": {"lattice_angstrom": [[12.271, 0.0, 0.0], [-6.135, 10.627, 0.0], [0.0, 0.0, 25.676]], "sites_fractional": [["Mo", 0.1817, 0.7223, 0.0604], ["Te", 0.852, 0.3912, 0.9928], ["Te", 0.8489, 0.3914, 0.1311], ["Mo", 0.3486, 0.0554, 0.0608], ["Te", 0.0151, 0.7223, 0.9897], ["Te", 0.0153, 0.7248, 0.1294], ["Mo", 0.1823, 0.2227, 0.0611], ["Te", 0.8488, 0.8902, 0.9896], ["Te", 0.8491, 0.8888, 0.13], ["Mo", 0.3489, 0.5561, 0.0611], ["Te", 0.0161, 0.2241, 0.9913], ["Te", 0.0151, 0.2211, 0.1316], ["Mo", 0.5149, 0.8886, 0.0606], ["Te", 0.1818, 0.5549, 0.9911], ["Te", 0.1839, 0.5583, 0.1319], ["Mo", 0.5149, 0.3892, 0.0611], ["Te", 0.1839, 0.058, 0.9904], ["Te", 0.1813, 0.0547, 0.1307], ["Mo", 0.6818, 0.7226, 0.06], ["Te", 0.3485, 0.3892, 0.9909], ["Te", 0.3485, 0.3893, 0.1315], ["Mo", 0.8488, 0.056, 0.0606], ["Te", 0.5144, 0.722, 0.9903], ["Te", 0.5163, 0.7229, 0.1309], ["Mo", 0.6822, 0.2227, 0.0614], ["Te", 0.3485, 0.8891, 0.9905], ["Te", 0.3481, 0.8883, 0.1309], ["Mo", 0.8482, 0.5578, 0.0606], ["Te", 0.5159, 0.2227, 0.9913], ["Te", 0.5144, 0.2217, 0.1312], ["Mo", 0.0158, 0.8903, 0.0593], ["Te", 0.6809, 0.5548, 0.9901], ["Te", 0.6815, 0.5571, 0.1308], ["Mo", 0.0177, 0.3903, 0.0624], ["Te", 0.6819, 0.0565, 0.9912], ["Te", 0.6816, 0.0547, 0.131], ["Zr", 0.451, 0.519, 0.4745], ["O", 0.5473, 0.3341, 0.3486], ["Zr", 0.751, 0.594, 0.7729], ["O", 0.5445, 0.9985, 0.4357], ["O", 0.8105, 0.8699, 0.5555], ["Zr", 0.2649, 0.9063, 0.6847], ["O", 0.6602, 0.4767, 0.8301], ["O", 0.4074, 0.5964, 0.3364], ["O", 0.6111, 0.4828, 0.7186], ["Zr", 0.1406, 0.4023, 0.6776], ["O", 0.2292, 0.3367, 0.6341], ["Zr", 0.7336, 0.1437, 0.4212], ["O", 0.4034, 0.2096, 0.4378], ["O", 0.9661, 0.8017, 0.3394], ["O", 0.8996, 0.4665, 0.6264], ["O", 0.8638, 0.9614, 0.7545], ["O", 0.4462, 0.0686, 0.5514], ["Zr", 0.4762, 0.8166, 0.4668], ["O", 0.136, 0.7273, 0.3664], ["Zr", 0.2693, 0.5752, 0.3936], ["Zr", 0.1673, 0.2839, 0.8075], ["O", 0.061, 0.1119, 0.5313], ["O", 0.7838, 0.268, 0.7721], ["O", 0.1205, 0.7248, 0.5285], ["Zr", 0.4491, 0.179, 0.6093], ["O", 0.9615, 0.8979, 0.6612], ["O", 0.8134, 0.5179, 0.4161], ["O", 0.9333, 0.309, 0.6789], ["O", 0.4559, 0.7389, 0.8042], ["O", 0.3685, 0.7768, 0.3979], ["Zr", 0.0168, 0.9881, 0.3506], ["O", 0.3679, 0.625, 0.4658], ["O", 0.7291, 0.2887, 0.3748], ["Zr", 0.3497, 0.1424, 0.7647], ["Zr", 0.79, 0.2625, 0.6208], ["Zr", 0.3394, 0.1388, 0.3608], ["Zr", 0.5196, 0.8971, 0.6619], ["Zr", 0.6318, 0.3613, 0.4188], ["O", 0.6724, 0.6424, 0.6459], ["Zr", 0.6974, 0.4726, 0.6444], ["O", 0.8543, 0.5897, 0.7004], ["Zr", 0.7068, 0.344, 0.8252], ["O", 0.9922, 0.1144, 0.6403], ["O", 0.0969, 0.5218, 0.7289], ["Zr", 0.4753, 0.4637, 0.3462], ["O", 0.1571, 0.1027, 0.4062], ["Zr", 0.0217, 0.0661, 0.7073], ["Hf", 0.9681, 0.7416, 0.6552], ["O", 0.3271, 0.4411, 0.4073], ["O", 0.716, 0.3346, 0.691], ["O", 0.0458, 0.8746, 0.5654], ["O", 0.4794, 0.1042, 0.3237], ["Zr", 0.5195, 0.586, 0.7002], ["O", 0.5905, 0.7657, 0.508], ["O", 0.1275, 0.7566, 0.6283], ["O", 0.6201, 0.2228, 0.4642], ["O", 0.6475, 0.6843, 0.7651], ["O", 0.6851, 0.6687, 0.3566], ["Zr", 0.9704, 0.2408, 0.5054], ["O", 0.1106, 0.2576, 0.4548], ["O", 0.3699, 0.8868, 0.6232], ["Zr", 0.1909, 0.7925, 0.4391], ["O", 0.3144, 0.2644, 0.8027], ["Hf", 0.9735, 0.985, 0.5883], ["O", 0.2742, 0.9685, 0.7895], ["O", 0.0488, 0.699, 0.249], ["O", 0.0916, 0.8028, 0.7219], ["O", 0.3216, 0.9722, 0.403], ["Zr", 0.8449, 0.7002, 0.398], ["Hf", 0.2451, 0.8988, 0.5634], ["Zr", 0.9123, 0.932, 0.8269], ["Zr", 0.6097, 0.7067, 0.5859], ["O", 0.6423, 0.0974, 0.6535], ["O", 0.5816, 0.8486, 0.6029], ["O", 0.4468, 0.5792, 0.6255], ["O", 0.6781, 0.0469, 0.3484], ["O", 0.8387, 0.954, 0.3094], ["Hf", 0.1539, 0.2834, 0.3784], ["O", 0.8736, 0.8945, 0.4078], ["Zr", 0.3757, 0.396, 0.5888], ["O", 0.8117, 0.0631, 0.4757], ["O", 0.6863, 0.3921, 0.257], ["Zr", 0.4611, 0.9257, 0.3438], ["O", 0.7392, 0.8807, 0.8432], ["Zr", 0.903, 0.4381, 0.7219], ["O", 0.32, 0.5229, 0.7227], ["O", 0.8972, 0.5358, 0.5188], ["Zr", 0.8622, 0.1346, 0.3122], ["Zr", 0.0533, 0.5589, 0.5779], ["Zr", 0.27, 0.6459, 0.7625], ["O", 0.158, 0.5215, 0.6215], ["O", 0.1392, 0.5996, 0.4403], ["O", 0.3411, 0.801, 0.7165], ["O", 0.07, 0.9122, 0.8606], ["O", 0.5576, 0.4825, 0.4254], ["O", 0.3142, 0.3701, 0.51], ["O", 0.5388, 0.5376, 0.5434], ["O", 0.3247, 0.8639, 0.2938], ["O", 0.5427, 0.2109, 0.7877], ["O", 0.6076, 0.9846, 0.7431], ["O", 0.2382, 0.0053, 0.4985], ["O", 0.9101, 0.7688, 0.7972], ["O", 0.0493, 0.158, 0.3197], ["Zr", 0.9567, 0.488, 0.4573], ["Zr", 0.1054, 0.8093, 0.8003], ["O", 0.2609, 0.016, 0.6237], ["O", 0.4329, 0.1014, 0.6975], ["O", 0.7162, 0.2707, 0.8917], ["O", 0.3449, 0.2191, 0.5604], ["O", 0.633, 0.8445, 0.419], ["Zr", 0.2215, 0.1711, 0.4885], ["Zr", 0.4365, 0.0706, 0.4723], ["O", 0.0379, 0.1212, 0.8352], ["O", 0.8606, 0.4998, 0.7899], ["Hf", 0.7685, 0.8783, 0.4751], ["O", 0.7879, 0.2217, 0.2714], ["O", 0.5577, 0.7702, 0.7017], ["Zr", 0.6477, 0.8512, 0.7733], ["O", 0.8677, 0.2048, 0.5701], ["O", 0.9034, 0.1902, 0.3824], ["O", 0.8737, 0.3018, 0.4594], ["O", 0.3115, 0.2858, 0.3402], ["Zr", 0.6561, 0.2481, 0.304], ["O", 0.5361, 0.8249, 0.3098], ["O", 0.6502, 0.3066, 0.5969], ["O", 0.4938, 0.3647, 0.635], ["O", 0.3483, 0.8633, 0.4966], ["O", 0.1883, 0.0759, 0.7219], ["O", 0.0091, 0.7521, 0.447], ["Zr", 0.9273, 0.7154, 0.5232], ["O", 0.0992, 0.2533, 0.7368], ["O", 0.7918, 0.7174, 0.4758], ["O", 0.5237, 0.4899, 0.273], ["O", 0.1724, 0.6971, 0.8118], ["O", 0.1844, 0.0062, 0.3177], ["O", 0.128, 0.426, 0.3614], ["O", 0.8491, 0.6418, 0.5964], ["Zr", 0.679, 0.8289, 0.3453], ["O", 0.2058, 0.4679, 0.8254], ["Zr", 0.6268, 0.1571, 0.7299], ["Zr", 0.1458, 0.8184, 0.305], ["O", 0.0447, 0.4357, 0.5217], ["H", 0.7452, 0.4094, 0.229], ["H", 0.9654, 0.6274, 0.2503], ["H", 0.443, 0.672, 0.3138], ["H", 0.5825, 0.4641, 0.2604], ["H", 0.4553, 0.7051, 0.8382], ["H", 0.7266, 0.1997, 0.8998], ["H", 0.1361, 0.9818, 0.8795], ["H", 0.1671, 0.4895, 0.8532]]}, "definitions": "The barrier for holes is the channel's valence edge less the insulator's, and that for electrons is the insulator's conduction edge less the channel's. By our own rule, the glass's valence edge passes over one filled level for every 20 anions, which in oxides usually puts it 0.2 to 0.7 eV under the highest, and with nitrogen can put it further. Its conduction edge passes over up to as many empty levels that are spread over fewer than ten atoms.", "run_times": ["r²SCAN and HSE06 on the channel in our DFT code, 2 runs (3 to 12 atoms): 17 to 235 s each on 16 vCPUs (AMD EPYC, Intel Xeon).", "melt, quench and vibrations of the glass with PET-MAD, 6 runs (99 atoms): 2,124 to 2,845 s each on 4 vCPUs (AMD EPYC).", "r²SCAN relaxation of the glass in our DFT code, 6 runs (99 atoms): 138 to 307 s each on 16 vCPUs (AMD EPYC).", "levels of the glass in our DFT code, once with HSE06 and twice with dielectric-dependent PBE0, 6 runs (99 atoms): 221 to 571 s each on 16 vCPUs (AMD EPYC, Intel Xeon).", "melt and quench of the film with PET-MAD, 16 runs (150 atoms): 2,402 to 4,695 s each on 4 vCPUs (AMD EPYC).", "relaxation of the sheet on the film with PET-MAD and D3, 16 runs (186 atoms): 472 to 1,298 s each on 4 vCPUs (AMD EPYC).", "r²SCAN+rVV10 relaxation of the stack in our DFT code, 16 runs (186 atoms): 109 to 322 s each on 16 vCPUs (AMD EPYC, Intel Xeon)."]}